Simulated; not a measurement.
{"formula": "C12H14O5S", "space_group": "P-1", "property": "orbital make-up of the electronic states", "method": {"name": "r²SCAN+rVV10, with Löwdin's projections of the states", "program": "our DFT code", "known_error": "In our tests on 61 crystals, our DFT code and VASP agreed within 0.05 eV on a centre and 1 point on a share nine times in ten, but another choice of orbitals often changes a share by 10 to 60% of itself, and typically moves a centre by 0.1 eV, or by 0.3 for an early metal's d and 0.7 for a metal's p."}, "notes": ["Our DFT code projects the states on free atoms' orbitals, made orthogonal by Löwdin's method, and our own script averages over energy, so counts and shares are approximate.", "A shell's centre is the mean energy of the middle 80% of its filled states, over all its element's atoms, and its marks are the means around their 10% and 90% points. Its count includes its share of the bonds, so a formally empty shell has one too.", "What a shell has below the lowest energy that is counted, as in the 2s bands of N, O and F, is left out, so its count can be short.", "Energies are from the valence-band top, and states are counted down to −12 eV. A shell may have gaps between its marks, so its centre is a mean and needn't be a level. Weight in a distant band can pull a mark far out, and the centre too.", "The shares of the highest filled and the lowest empty state are means over any states that are degenerate with them. Those within 0.3 eV can differ, since a flatter band nearby can outweigh that state.", "The rest of the states lies in shells that aren't named, such as most elements' outer s, or in no orbital, as between the atoms.", "The remaining notes are on the crystal's structure and ground state.", "In a crystal of molecules, the gap in r²SCAN+rVV10 was typically 35 to 45% narrower than by G₀W₀ in our tests."], "structure": {"cell": {"a": 5.754, "b": 8.79, "c": 12.142, "alpha": 94.97, "beta": 104.48, "gamma": 104.49}, "sites": [["C", "2i", 0.0253, 0.3988, 0.1106], ["C", "2i", 0.0284, 0.3249, 0.2233], ["C", "2i", 0.2012, 0.2168, 0.9809], ["C", "2i", 0.2405, 0.5489, 0.1805], ["C", "2i", 0.2253, 0.3183, 0.0881], ["C", "2i", 0.23, 0.9206, 0.3727], ["C", "2i", 0.243, 0.4751, 0.2935], ["C", "2i", 0.2297, 0.2436, 0.2027], ["C", "2i", 0.2542, 0.5613, 0.4058], ["C", "2i", 0.4008, 0.0805, 0.8768], ["C", "2i", 0.442, 0.467, 0.1599], ["C", "2i", 0.4439, 0.3925, 0.2723], ["H", "2i", 0.1342, 0.7311, 0.7493], ["H", "2i", 0.1425, 0.6016, 0.9551], ["H", "2i", 0.1215, 0.8937, 0.2823], ["H", "2i", 0.2422, 0.671, 0.171], ["H", "2i", 0.248, 0.0418, 0.41], ["H", "2i", 0.225, 0.1199, 0.2065], ["H", "2i", 0.2411, 0.4831, 0.4706], ["H", "2i", 0.2778, 0.966, 0.881], ["H", "2i", 0.3273, 0.1197, 0.7957], ["H", "2i", 0.4147, 0.9029, 0.3835], ["H", "2i", 0.3899, 0.6111, 0.6629], ["H", "2i", 0.424, 0.6605, 0.4385], ["H", "2i", 0.4095, 0.926, 0.1137], ["H", "2i", 0.3922, 0.4772, 0.8655], ["O", "2i", 0.0029, 0.1513, 0.9086], ["O", "2i", 0.0326, 0.6216, 0.387], ["O", "2i", 0.1857, 0.1925, 0.5733], ["O", "2i", 0.2146, 0.8158, 0.5669], ["O", "2i", 0.4193, 0.1958, 0.9732], ["S", "2i", 0.0658, 0.7946, 0.4494]], "relaxed_in": "r²SCAN+rVV10", "starting_structure": "a measured one from the Crystallography Open Database"}, "values": {"filled_shells": {"C 2p": {"electrons_per_atom": 2.7, "centre_eV": -3.99, "lower_mark_eV": -8.1, "upper_mark_eV": -0.5}, "H 1s": {"electrons_per_atom": 0.7, "centre_eV": -5.4, "lower_mark_eV": -8.9, "upper_mark_eV": -1.2}, "O 2p": {"electrons_per_atom": 4.6, "centre_eV": -3.58, "lower_mark_eV": -7.4, "upper_mark_eV": -1.3}, "S 3p": {"electrons_per_atom": 1.4, "centre_eV": -6.7, "lower_mark_eV": -8.4, "upper_mark_eV": -4.0}}, "shares_within_0.3_eV_of_the_valence_band_top_percent": {"C 2p": 62, "O 2p": 22, "H 1s": 11, "the rest": 5}, "shares_within_0.3_eV_of_the_conduction_band_bottom_percent": {"C 2p": 58, "O 2p": 27, "H 1s": 2, "the rest": 12}, "shares_of_the_highest_filled_state_percent": {"C 2p": 66, "O 2p": 17, "H 1s": 13, "the rest": 4}, "shares_of_the_lowest_empty_state_percent": {"C 2p": 57, "O 2p": 27, "H 1s": 3, "the rest": 13}}, "ground_state": {"method": "r²SCAN+rVV10", "program": "our DFT code", "energy_above_hull_meV_per_atom": 373, "magnetic_order": "none"}, "run_times": {"this_property": ["Our DFT code, r²SCAN+rVV10 single point with density of states (64 atoms, 45 k-points, 350-point k-mesh for the density of states): 5.6 min on 16 vCPUs (Intel Xeon)."]}}